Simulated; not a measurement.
{"formula": "Rb2NiHCl6", "space_group": "C2/m", "property": "electric field gradients and quadrupole couplings", "method": {"name": "r²SCAN+U+rVV10 (U = 2.4 eV on Ni)", "program": "our DFT code", "known_error": "In our tests on 74 crystals, none a known magnet or with a U, 83 quadrupole couplings lay typically 10% from the measured ones, but small ones can be far off, and in four salts with nearly degenerate d orbitals Fe's Mössbauer splittings were mostly 1.6 to 3 times too large."}, "notes": ["The gradients are for atoms at rest. Vzz is the tensor's principal value of largest size. A coupling is the size of eQVzz/h, for the isotope's tabulated quadrupole moment Q (Stone, IAEA, INDC(NDS)-0833, 2021). A site's number counts its element's sites in the structure's order.", "The gradient at Ni is less sure than the known error says. In our repeats of gradients over 0.3 × 10²¹ V/m² that passed our other checks, our DFT code's and VASP's sizes differed by over a quarter at 17 of 48 sites of Ni and 12 of 44 of Ir, against 4% of all others.", "The gradients are those of the magnetic state, whose order, uneven filling of the orbitals or slight distortion can give a site a gradient or an asymmetry that the structure's symmetry forbids. Where it makes a site's atoms differ, the largest is given. An NQR line leaves out the hyperfine field of that order, which would split it.", "Our tests had no ²H.", "The remaining notes are on the crystal's structure and ground state.", "In our tests on five chlorides and bromides, the gap in r²SCAN with a U was up to 1.5 eV too narrow.", "r²SCAN+U+rVV10 can choose the wrong magnetic order, or give one to a crystal that really has none.", "With a U, an order of the d orbitals can distort a crystal far more than it really does."], "caution": "The crystal's structure or ground state is in some doubt; see the notes after the results.", "structure": {"cell": {"a": 11.129, "b": 7.161, "c": 7.736, "beta": 130.33}, "sites": [["Rb", "4i", 0.2418, 0, 0.7144], ["Ni", "2a", 0, 0, 0], ["H", "2d", 0, 0.5, 0.5], ["Cl", "4i", 0.3174, 0, 0.3498], ["Cl", "8j", 0.0233, 0.2175, 0.8203]], "relaxed_in": "r²SCAN+U+rVV10 (U = 2.4 eV on Ni)", "starting_structure": "a calculated one from the Alexandria database"}, "values": {"sites": {"Rb": {"Vzz_1e21_V_per_m2": 1.95, "asymmetry": 0.53, "isotope": "87Rb", "quadrupole_coupling_size_MHz": 6.3, "highest_NQR_line_MHz": 3.29}, "Ni": {"Vzz_1e21_V_per_m2": 9.73, "asymmetry": 0.0, "isotope": "61Ni", "quadrupole_coupling_size_MHz": 38.1, "highest_NQR_line_MHz": 19.1}, "H": {"Vzz_1e21_V_per_m2": 0.65, "asymmetry": 0.01, "isotope": "2H", "quadrupole_coupling_size_MHz": 0.045, "highest_NQR_line_MHz": 0.034}, "Cl1": {"Vzz_1e21_V_per_m2": 18.4, "asymmetry": 0.0, "Vzz_axis": "towards a neighbouring H", "isotope": "35Cl", "quadrupole_coupling_size_MHz": 36.4, "highest_NQR_line_MHz": 18.2}, "Cl2": {"Vzz_1e21_V_per_m2": 22.1, "asymmetry": 0.04, "Vzz_axis": "towards a neighbouring Ni", "isotope": "35Cl", "quadrupole_coupling_size_MHz": 43.7, "highest_NQR_line_MHz": 21.9}}}, "ground_state": {"method": "r²SCAN+U+rVV10", "program": "our DFT code", "energy_above_hull_meV_per_atom": 78, "magnetic_order": "antiferromagnetic"}, "notes_on_the_results": {"notes": ["By Löwdin's projections, Cl1's p orbital along the axis of Vzz holds 1.60 electrons, and the two across it 1.95 each on average; Cl2's p orbital along the axis of Vzz holds 1.60 electrons, and the two across it 1.96 each on average. These counts move charge from anions to cations, so they compare only between sites with like neighbours, and to about 0.03 electron. In our tests such counts followed large changes of a gradient, but not always those of about 10%.", "The remaining notes are on the crystal's structure and ground state.", "The crystal's relaxation began in space group I4/mmm with 10 atoms in the primitive cell, and didn't keep that symmetry.", "The electrons with a U may settle in several states, and this is the lowest that a search found in this cell."]}, "run_times": {"this_property": ["Our DFT code, r²SCAN+U+rVV10 single point with electric field gradients (20 atoms, 108 k-points, spin-polarised): 56 s on 16 vCPUs (Intel Xeon).", "Our DFT code, r²SCAN+U+rVV10 single point (20 atoms, 108 k-points, spin-polarised): 2.1 min on 16 vCPUs (Intel Xeon).", "Together these used 48 vCPU-minutes."]}}